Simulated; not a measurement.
{"formula": "Ta2VCr3", "space_group": "R-3m", "property": "a calculation that gave no result", "of": {"calculation": "a search for hops in a learned potential", "settings": {"ion": "Cr", "by": "vacancy"}}, "method": {"name": "a search for hops in a learned potential, for the crystal as relaxed in r²SCAN", "program": "UPET 0.3.1, and the DFT code"}, "notes": ["The remaining notes are on the crystal's structure and ground state.", "r²SCAN puts the magnetic metals Cr, Fe and Co too low in energy beside many of their compounds, so one that has been made can seem unstable, most of all where that element is among its competing phases."], "structure": {"cell": {"a": 4.89, "c": 12.13}, "sites": [["Ta", "6c", 0, 0, 0.376], ["V", "3a", 0, 0, 0], ["Cr", "9d", 0.5, 0, 0.5]], "relaxed_in": "r²SCAN", "starting_structure": "a calculated one from the Alexandria database"}, "ground_state": {"method": "r²SCAN", "program": "dft", "energy_above_hull_meV_per_atom": 21, "magnetic_order": "none"}, "notes_on_the_results": {"notes": ["No barrier is given for Cr by vacancies in all three directions, since the search in the learned potential failed to reach the saddle of a hop that may decide the barrier, and a second search, in PET-OMat, gave no sound path either. So DFT had no sound path to calculate. The search ran in the learned potential PET-MAD, in a supercell of 48 atoms that repeats every 9.8 Å, with the crystal's lattice held. The vacancy and its saddles were then relaxed again in a cell of 288 atoms (17.0 Å), whose energies are given. Energies are counted from the vacancy's lowest form. The lowest hop is one of 2.44 Å along a, with its saddle at 1.11 eV. Of 6 candidate hops, 1 was followed to a saddle. Halfway along, and roughly relaxed by the potential in the smaller cell, one hop whose saddle wasn't reached lies at 0.14 eV. The search broke down there, so that is no result. The search was then repeated with PET-OMat as the potential. As the potential relaxes them, without DFT, the hops that it followed to a saddle cross the crystal in all three directions at 7.89 eV, which fails a check and may be far off. That figure doesn't count as a value. Every barrier, place, length and energy here, but the perfect crystal's, comes from structures that the learned potential relaxed and DFT didn't. Fixed settings of the search for hops, unless a run says otherwise: BFGS relaxes the defect's forms to 0.015 eV/Å or for 150 steps, whichever comes first. Each hop is first relaxed halfway along, in up to 5 of the roomiest ways past the atoms in between. Only hops that may bear on a barrier, and a few more, get a band, by one of those ways. Another way gets one only if its middle lies below that band's top, so a lower way can be missed. A band starts with 5 to 9 images between its ends, and has springs of 1 eV/Å² and the improved tangent. FIRE moves it to 0.3 eV/Å or for 25 steps, and then, with its top image climbing and looser limits for the others, to 0.04 eV/Å or for 80 steps. A band that passes a resting place is split there. A top image that hasn't settled is then moved on its own, by BFGS. A hop is given up if its ends relax to other places, if over 0.12 eV/Å is left on its top image, or if an atom jumps over 2.2 Å between images. In a larger cell BFGS relaxes each form and saddle to 0.01 eV/Å or for 110 steps, with a saddle kept from moving along its unstable mode, or along its band if none is found. It counts as lost there if its fastest atom's distance to one of its 4 nearest neighbours changes by over 0.3 Å. Any band still running 120 minutes into the search is stopped, and so is any relaxation at 180 minutes. Fixed settings of the denser bands in PET-MAD: up to 12 hops that still have no saddle, and may decide the easiest path or the barrier that was asked for, get such bands from two starts, and keep the lower. Those have 7 to 35 images between their ends, whatever number the run has set, and springs of 5 eV/Å². FIRE moves them whole for up to 250 steps, and only then do their top images climb, by BFGS. They are given up 220 minutes into the search, and in this potential the search's other two limits on time are 180 minutes longer than usual. Within one search, any second potential only recalculates the energies, with no atom moved, and its figures aren't given here."]}, "run_times": {"this_calculation": ["The learned potential PET-MAD, relaxations and nudged elastic bands for a vacancy's hops, then single points of the smaller cell in PET-OMat (47 atoms, at least 1 path, minima and saddles relaxed again with 287 atoms): 9.3 min on 16 vCPUs (AMD EPYC).", "The learned potential PET-OMat, relaxations and nudged elastic bands for a vacancy's hops, then single points of the smaller cell in PET-MAD (47 atoms, at least 2 paths, minima and saddles relaxed again with 287 atoms): 48 min on 16 vCPUs (AMD EPYC).", "Together these used 15 vCPU-hours."]}}